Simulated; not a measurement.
{"formula": "SrPd6SiAs3", "space_group": "P-6m2", "property": "relaxed structure and formation energy", "method": {"name": "r²SCAN", "program": "dft", "known_error": "On compounds other than oxides and halides in our tests, it missed measured formation enthalpies by 0.06 eV per atom and volumes by 1.6% on average. Its competing phases and elements may have used any of our builds. Put on one zero, their energies agreed within 0.13 meV per atom in nine of ten, but about one magnetic run in fifty ended in another state."}, "notes": ["A learned potential took the relaxation's first steps, and DFT finished it. No distortion of lower symmetry was looked for, except any that an order of spins or orbitals brings, so the crystal may be unstable against one.", "The hull is built from a list of measured and predicted phases of these elements, in the same method. Most of those were relaxed by a learned potential and then loosely by DFT, which in a few left the potential's cell as it was.", "In our tests the cohesive energies of 22 transition metals missed by 0.4 eV per atom on average, and a compound carries its elements' errors in proportion.", "The states at the Fermi level are averaged over about 0.1 eV.", "A label such as Pd1 counts that element's sites, in the structure's order.", "Our list of phases has no other structure of this formula, so none was compared."], "structure": {"cell": {"a": 7.35, "c": 3.948}, "sites": [["Sr", "1a", 0, 0, 0], ["Pd", "3j", 0.5319, 0.4681, 0], ["Pd", "3k", 0.2055, 0.7945, 0.5], ["Si", "1c", "1/3", "2/3", 0], ["As", "3k", 0.8117, 0.1883, 0.5]], "relaxed_in": "r²SCAN", "before_relaxation": {"source": "a calculated one from the Open Quantum Materials Database", "space_group": "P-6m2", "cell": {"a": 7.377, "c": 3.969}, "sites": [["Sr", "1a", 0, 0, 0], ["Pd", "3j", 0.5323, 0.4677, 0], ["Pd", "3k", 0.2045, 0.7955, 0.5], ["Si", "1c", "1/3", "2/3", 0], ["As", "3k", 0.8104, 0.1896, 0.5]]}}, "values": {"formation_energy_eV_per_atom": -0.625, "energy_above_hull_meV_per_atom": 62, "cohesive_energy_eV_per_atom": 4.23, "band_gap_eV": 0.0, "states_at_fermi_level_per_eV_per_atom": 0.57, "unenhanced_sommerfeld_coefficient_mJ_per_K2_per_mol_of_atoms": 1.35, "density_g_per_cm3": 8.8, "volume_Å3_per_atom": 16.79, "magnetic_order": "none", "dimensions_of_bonding": 3, "is_polar": false, "nearest_neighbours_Å": {"Pd–As": 2.51, "Pd–Si": 2.53, "Sr–As": 3.11}, "neighbours": {"Sr": "6 As at 3.11 Å [SrAs₆ trigonal prism]", "Pd1": "1 Si at 2.53 Å, 4 As at 2.66 Å and 6 Pd at 2.97 Å", "Pd2": "2 As at 2.51 Å, 2 Si at 2.56 Å and 6 Pd (2 at 2.82 and 4 at 2.97 Å)", "Si": "9 Pd (3 at 2.53 and 6 at 2.56 Å) [tricapped trigonal prism]", "As": "6 Pd (2 at 2.51 and 4 at 2.66 Å) and 2 Sr at 3.11 Å"}, "shortest_distances_of_other_pairs_Å": {"Sr–Pd": 3.28, "Sr–Sr": 3.95, "Si–Si": 3.95}, "lowest_mixture_of_other_formulas": [{"formula": "Pd4SiAs", "space_group": "Pnma", "share_of_atoms": 0.545, "formation_energy_eV_per_atom": -0.558, "structure_is_from": "Alexandria"}, {"formula": "Sr2Pd3As3", "space_group": "Immm", "share_of_atoms": 0.265, "formation_energy_eV_per_atom": -0.951, "structure_is_by_analogy": true}, {"formula": "SrPd3As2", "space_group": "C2/m", "share_of_atoms": 0.099, "formation_energy_eV_per_atom": -0.784, "structure_is_from": "Alexandria"}, {"formula": "SrPd4As6", "space_group": "C2/c", "share_of_atoms": 0.091, "formation_energy_eV_per_atom": -0.581, "structure_is_by_analogy": true}], "energy_above_that_mixture_meV_per_atom": 62}, "notes_on_the_results": {"notes": ["Through its 6 As, Sr shares faces with 2 Sr, edges with 12 Pd, and corners with 12 Pd. Through its 4 As, Pd1 shares edges with 2 Sr and 4 Pd, and corners with 4 Sr and 12 Pd (Pd–As–Pd 70 to 136°). Through its 2 As, Pd2 shares edges with 2 Sr, and corners with 10 Pd (Pd–As–Pd 70 to 132°). That count leaves out Si.", "The formation energy is relative to fcc Sr (ferromagnetic in r²SCAN, unlike the real metal; the moments lower that metal by about 8 meV per Sr atom), fcc Pd (ferromagnetic in r²SCAN, unlike the real metal; the moments lower that metal by about 10 meV per Pd atom), diamond Si and black As (not its usual form).", "No lower state came from starting with parallel or opposed spins."]}, "run_times": {"relaxation_and_ground_state": ["The learned potential PET-MAD, first guess at the structure, which DFT may not use (11 atoms): 12 s on 4 vCPUs (AMD EPYC).", "r²SCAN single point, 10 runs (11 atoms): from 12 s (225 k-points, light settings) to 40 s (225 k-points, spin-polarised, light settings) on 4 vCPUs (AMD EPYC), summing to 3.7 min.", "r²SCAN single point, 4 runs (spin-polarised, light settings): from 10 s (22 atoms, 5×5×5 k-mesh) to 34 s (22 atoms, 162 k-points) on 16 vCPUs (AMD EPYC), summing to 75 s.", "r²SCAN relaxation (11 atoms, 250 k-points, 4 steps): 10 s on 16 vCPUs (AMD EPYC).", "r²SCAN single point with band energies (11 atoms, 270 k-points, bands at 128 k-points): 17 s on 16 vCPUs (AMD EPYC).", "Together these used 43 vCPU-minutes."]}}